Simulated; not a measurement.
{"film": "amorphous InGaZnO₄ (cooled at 270 K/ps)", "defect": "an oxygen vacancy", "method": "Plane-wave PAW DFT in VASP 6.6.1, with the potentials In_d, Ga_d_GW, Zn, O and H, at 450 eV, in a periodic amorphous cell of about 72 metal atoms, made self-consistent at the one k-point (¼, ¼, ¼). Each run begins with a rough one in PBEsol, which in a charged cell gives a BRMIX warning, as it starts from neutral atoms. Every run is a single point at a structure that r²SCAN relaxed in our DFT code, in a cell that a learned potential had quenched. A defect's structure is a minimum from a search about one site. It needn't be the lowest there, nor its charge the stable one. The cell has one defect for about 100 O, and a uniform background cancels any charge. Its O are matched to the perfect film's by the least movement, which also names any vacant site, and a distance from the defect is from the nearest of that site and its H. r²SCAN and LAK are meta-GGAs, and HSE06 is a screened hybrid. A shift is a core electron's binding energy, as XPS sees it, less its element's mean in the perfect cell. An initial-state shift has no hole, and is that of the depth of r²SCAN's 1s level, for the metals too. A shift with the hole comes from the cost in total energy of taking an electron from one atom's O 1s, In 3d, Ga 2p or Zn 2p shell and out of the cell, while the valence electrons relax, without spin, and the atoms and the other core electrons are held. That cost less the 1s level's depth is set against its mean over eight O, or two atoms of that metal, drawn at random from the perfect cell, and the difference is added to the initial-state shift. A defect's cell is aligned with the perfect one on the levels of the half of the atoms that lie furthest from the defect. The atoms described are any hydroxyl's O, the nearest metal to any H on metal and, where electrons are trapped, the nearby metal or pair of metals whose spheres gain most s electrons in r²SCAN. Beside an H, those must also match the metals that hold the electrons in our DFT code. If that leaves no O or no metal, the most changed one is added, which is that within 4 Å whose 1s level the defect moves most, up or down. In, Ga and Zn count as bonded to O within 2.65, 2.35 and 2.5 Å, and to H within 2.45, 2.2 and 2.25, and H to O within 1.3.", "film's_making": "The film is modelled by 8 cubic, periodic and stoichiometric cells of 168 atoms, with no surface and no hydrogen of their own. A learned potential cooled each from a melt, at 270 K/ps from 1,900 to 700 K, at no pressure. r²SCAN relaxed the cells to zero pressure, though a cube keeps a shear stress of about 1 GPa, and aged them: it put a vacancy (neutral, and +2) or a proton at each O, or a hydride beside each metal atom, relaxed, undid that and relaxed again, and kept any form that was over 0.04 eV lower with no O–O or metal–metal bond. A wider search can still find lower ones. A sputtered or ALD film isn't made so, and its structure may differ.", "known_errors": "An initial-state shift can have the wrong sign beside a defect: in our first 450 or so defects, r²SCAN's hole added 0.4 to 1.0 eV at a hydroxyl, and took 0.3 to 1.0 eV from a metal with trapped electrons, 0.2 ± 0.1 from a hydride's metal and 0.1 ± 0.2 from an O beside a vacancy. Beside a charged defect that was alone, with no free carriers, the shifts would be roughly 0.2 eV higher for each positive charge and lower for each negative one, which can be 100% of them, and that isn't added. The few drawn atoms leave the zero of the shifts with a hole unsure by about 0.04 eV, or 8% of a shift of 0.5 eV. In five defects' cells, a cutoff of 600 eV or four k-points moved r²SCAN's shifts by at most 0.01 eV, or 2% of their mean size. Between gases, such shifts were within about 5% of those of PySCF with all electrons, though each metal had only two or three gases. No larger cell was tried, and no second code has repeated a film.", "lab_check": "Against hydroxyls' measured O 1s shifts in eight crystalline hydroxides and oxyhydroxides, r²SCAN's were 14% (0.16 eV) off on average, mostly too small, which passes our bar of 25%. LAK's and HSE06's were 12% off. In amorphous InGaZnO₄, ZnGa₂O₄ and ZnAl₂O₄, seven separations of O 1s from a metal's line, less the same in that metal's own oxide, were 92% (0.23 eV) off in r²SCAN, which misses that bar, though the sources themselves scatter by 0.1 to 0.3 eV. The shifts of metal–metal bonds in GaSe and InSe had the right sign and were 33% too small, but are too few for a test. No shift at a vacancy or a hydride was checked.", "series": "XPS shifts: oxygen vacancies in amorphous InGaZnO₄ (cooled at 270 K/ps)", "cell": {"name": "cell 1, site 158", "atoms_with_no_defect": "In24 Ga24 Zn24 O96", "side_Å": 13.06, "film's_density_g/cm³": 5.75}, "charge": "0", "metals_about_the_vacant_site_in_the_perfect_film": "In2Zn", "atoms_within_4_Å_of_the_defect_or_described_below,_by_their_numbers_in_this_cell,_xyz_in_Å": "the vacant site: 0.00 0.00 0.00; Zn 58: -1.23 1.13 -0.26; In 3: -0.93 -1.11 1.26; In 12: 1.96 1.42 -0.04; O 84: 0.18 2.41 0.57; O 97: 2.49 -0.62 -0.15; O 93: -0.14 -2.81 0.21; Zn 67: 1.47 -2.35 -0.67; O 151: -1.13 1.64 -2.25; Zn 50: 0.26 1.78 2.50; O 136: -2.34 -1.01 -2.03; O 158: -1.16 0.65 3.08; O 106: 2.24 0.98 2.31; O 105: 2.18 1.78 -2.16; O 102: -2.92 2.05 -0.05; O 166: -0.19 -1.98 3.05; O 121: 0.81 -2.75 -2.52; O 114: -3.01 -2.01 1.40; Zn 56: 3.49 -0.34 1.69; In 4: 0.61 1.51 -3.57; Ga 43: -2.58 0.60 -2.91; Zn 61: -3.53 -1.66 -0.53", "atoms": [{"line": "O 1s of atom 84", "is": "the most changed O within 4 Å", "neighbours_(and_how_many_O_each_metal_has)": "Ga at 1.92 Å (4 O), Zn at 2.03 Å (4 O), Zn at 2.07 Å (3 O), In at 2.12 Å (5 O)", "from_the_defect_Å": 2.48, "in_the_perfect_film": "Ga at 1.87 Å (4 O), Zn at 1.98 Å (4 O), Zn at 2.07 Å (4 O), In at 2.20 Å (6 O)", "moved_from_there_Å": 0.17, "initial-state_shift_in_r²SCAN_eV": 0.74, "of_which_the_change_from_the_perfect_film_eV": 0.59, "shift_with_the_hole_eV": {"r²SCAN": 0.55, "LAK": 0.51, "HSE06": 0.55}}, {"line": "In 3d of atom 3", "is": "a metal with a share of the trapped electrons", "neighbours": "O at 2.12, 2.15, 2.26 and 2.54 Å; nearest metal Zn at 2.72 Å", "from_the_defect_Å": 1.92, "in_the_perfect_film": "O at 2.07, 2.07, 2.08, 2.11 and 2.36 Å; nearest metal Zn at 3.14 Å", "moved_from_there_Å": 0.23, "s_electrons_gained_in_r²SCAN": 0.16, "initial-state_shift_in_r²SCAN_eV": 0.11, "of_which_the_change_from_the_perfect_film_eV": 0.41, "shift_with_the_hole_eV": {"r²SCAN": -0.45, "LAK": -0.45, "HSE06": -0.51}}], "other_atoms_within_4_Å": {"columns": "the atom (and its neighbours), its distance from the defect in Å, its initial-state shift in r²SCAN, and the change in that from the perfect film, in eV", "rows": ["Zn 58 (3 O, was 4 O) 1.69 0.63 0.75", "In 12 (5 O, was 6 O) 2.42 0.37 0.53", "O 97 (InZn3) 2.57 0.43 0.47", "O 93 (InGaZn) 2.82 -0.27 0.03", "Zn 67 (4 O) 2.85 0.28 0.19", "O 151 (InGaZn2) 3.00 0.27 0.10", "Zn 50 (4 O) 3.08 0.26 0.10", "O 136 (InGaZn) 3.26 0.22 0.06", "O 158 (InGaZn2) 3.36 0.21 -0.37", "O 106 (InGaZn2) 3.36 0.15 0.23", "O 105 (In2GaZn) 3.55 0.57 0.22", "O 102 (GaZn2) 3.57 -0.16 -0.06", "O 166 (InGaZn) 3.64 -0.49 -0.18", "O 121 (InGaZn2) 3.82 0.10 -0.06", "O 114 (In2GaZn, was In2Zn) 3.88 0.42 0.55", "Zn 56 (4 O) 3.90 0.36 0.28", "In 4 (5 O) 3.92 0.29 0.15", "Ga 43 (4 O) 3.93 -0.09 0.11", "Zn 61 (4 O) 3.94 0.43 0.40"]}, "initial-state_shifts_in_r²SCAN_of_the_cell's_95_O": {"mean_change_from_the_perfect_film_of_the_12_within_4_Å_eV": 0.13, "greatest_eV": {"here": 0.87, "at_the_same_sites_in_the_perfect_film": 0.82}, "number_over_+0.8_eV": {"here": 2, "at_the_same_sites_in_the_perfect_film": 1}}, "mean_seconds_for_one_hole_on_16_vCPUs,_with_the_last_two_starting_from_r²SCAN's_orbitals": {"the start in PBEsol": 250, "r²SCAN": 396, "LAK": 481, "HSE06": 2184}, "run_times": ["r²SCAN ground state, with core levels and field gradients, in VASP, 2 runs (167 to 168 atoms): 793 to 1,081 s each on 16 vCPUs (AMD EPYC).", "single points with a core hole in r²SCAN, then LAK, then HSE06, in VASP, 2 runs (167 atoms): 3,147 to 3,481 s each on 16 vCPUs (AMD EPYC, Intel Xeon).", "LAK ground state, with core levels and field gradients, in VASP (167 atoms): 804 s on 16 vCPUs (AMD EPYC).", "HSE06 ground state, with core levels and field gradients, in VASP (167 atoms): 3,135 s on 16 vCPUs (AMD EPYC)."]}